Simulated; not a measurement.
{"formula": "TlBa2InO5", "space_group": "Ima2", "property": "refractive index and optical absorption", "method": {"name": "r²SCAN by independent particles, moved to HSE06's gap, without excitons, local fields, phonons or spin–orbit coupling", "program": "dft", "known_error": "In our tests on 54 crystals with direct gaps over 1.2 eV, it missed the refractive index measured below the gap by 3% on average, while Abbe numbers were about a quarter too high, and absorption near the edge was often only half the measured."}, "notes": ["The onsets share the error of HSE06's gap. In our tests on 31 oxides and halides of Zn, Cd, Ga, In, Ge, Sn or Sb, HSE06's gap was nearly always narrower than the measured one, by 0.55 eV on average.", "The remaining notes are on the crystal's structure and ground state.", "The gap of an oxide of Zn, Cd, In or tetravalent Sn in r²SCAN is often half the real one."], "caution": "Some of these results are doubtful; see the notes after them.", "structure": {"cell": {"a": 17.217, "b": 6.062, "c": 5.967}, "sites": [["Tl", "4b", 0.25, 0.0491, 0], ["Ba", "8c", 0.1082, 0.5097, 0.0247], ["In", "4a", 0, 0, 0.0276], ["O", "4b", 0.25, 0.1077, 0.6305], ["O", "8c", 0.006, 0.2467, 0.7746], ["O", "8c", 0.1329, 0.5434, 0.5468]], "relaxed_in": "r²SCAN", "starting_structure": "a guess, made by putting other elements into another crystal's structure, and relaxing or resizing it with learned potentials"}, "values": {"refractive_index_at_long_wavelengths": 2.13, "electronic_permittivity": 4.53, "refractive_index_at_589_nm": 2.33, "refractive_index_at_589_nm_by_polarisation": {"along a": 2.51, "along b": 2.24, "along c": 2.22}, "birefringence_at_long_wavelengths": 0.226, "birefringence_at_589_nm": 0.297, "abbe_number": null, "onset_of_direct_absorption_at_1_per_μm_eV": 2.29, "onset_above_band_gap_eV": 0.87, "onset_of_direct_absorption_at_10_per_μm_eV": 2.89, "direct_absorption_at_589_nm_per_μm": 0.012, "efficiency_of_an_ideal_solar_cell_0.5_μm_thick_by_direct_absorption_percent": 9.4}, "ground_state": {"method": "r²SCAN", "program": "dft", "energy_above_hull_meV_per_atom": 0, "magnetic_order": "none"}, "notes_on_the_results": {"notes": ["Every transition is moved up by 0.74 eV, which makes the least direct gap 1.42 eV, as in HSE06. That is also its band gap.", "The transition across r²SCAN's least direct gap, at Γ, is forbidden or nearly so: its Kane energy 2|p|²/m is under 0.01 eV. The first transition at that point whose mean Kane energy is 1 eV or more lies 0.85 eV higher.", "Direct absorption that is under 1 per μm, but can still matter in a thick piece, begins at the least direct gap of 1.42 eV.", "Some polarisation reaches 1 per μm at 2.25 eV, and at 2.35 eV all of them do, a spread of 0.10 eV. By axis, it is first reached at 2.35 eV along a, 2.25 eV along b and 2.29 eV along c.", "Up to 8 eV, the mean ε₂, smoothed by 0.1 eV, has peaks of 2.8 at 4.3 eV and 2.3 at 5.2 eV.", "Light of 589 nm lies above the direct gap, so the index there is the real part of a complex one, which we haven't tested and which can change fast with the wavelength. The mean index rises by 0.1820 from 656 to 486 nm, for an Abbe number of 7.3, which doesn't count, since the crystal absorbs at or near those wavelengths.", "Sunlight (AM1.5G) offers 32.2 mA/cm² above the band gap of 1.42 eV, of which a film 500 nm thick on a mirror, with no reflection at its front, absorbs 9.4. With only the radiative loss of a perfect absorber with that gap, a film's efficiency would be 9.4%. That is as uncertain as the absorption near the edge.", "The shift exceeds the gap that it corrects, so the strength of the absorption near the edge is uncertain. If p, d or f levels of Tl form a band edge, spin–orbit coupling mixes them, which can brighten a weak or forbidden transition, though not one that parity forbids, and can shrink the spread between polarisations."]}, "run_times": {"this_property": ["HSE06 single point (18 atoms, 64 k-points): 19 s on 16 vCPUs (AMD EPYC).", "r²SCAN single point with independent-particle optics (18 atoms, 120 k-points, 60-point k-mesh for the optics, 159 bands, k·p interpolation between the k-points): 1.8 min on 4 vCPUs (Intel Xeon).", "r²SCAN single point with independent-particle optics (18 atoms, 120 k-points, 1 k-point for the optics, 45 empty bands): 49 s on 4 vCPUs (Intel Xeon).", "Together these used 15 vCPU-minutes."]}}